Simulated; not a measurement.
{"formula": "KAuZrSe3", "space_group": "P2_1/m", "property": "Bader charges", "method": {"name": "r²SCAN+rVV10, with Bader's analysis of the density", "program": "our DFT code", "known_error": "In our tests on over 100 crystals, our DFT code's and VASP's mean charges of an element differed by 0.01 e in the median, and by about 0.3 e at most, in perchlorates, where our DFT code's match a calculation with all the electrons."}, "notes": ["Sites are numbered by element in the order of the structure's list, and are given only where an element's atoms differ by 0.05 e or more.", "A Bader charge is not an oxidation state: in a salt it's usually smaller, and in an alloy it also counts how the atoms share the space.", "Our own script averages the atoms' charges, and gives any maximum of the density on a bond between two like atoms of a non-metal or metalloid to those atoms.", "The values leave out spin–orbit coupling."], "caution": "The crystal's structure or ground state is in some doubt; see the notes after the results.", "structure": {"cell": {"a": 8.162, "b": 3.931, "c": 9.975, "beta": 110.01}, "sites": [["K", "2e", 0.2517, 0.25, 0.2874], ["Au", "2e", 0.0758, 0.25, 0.6097], ["Zr", "2e", 0.6937, 0.25, 0.1661], ["Se", "2e", 0.0918, 0.25, 0.8684], ["Se", "2e", 0.5521, 0.25, 0.8703], ["Se", "2e", 0.721, 0.25, 0.4387]], "relaxed_in": "r²SCAN+rVV10", "starting_structure": "a calculated one from the Alexandria database"}, "values": {"mean_charges_e": {"K": 0.81, "Au": -0.16, "Zr": 2.03, "Se": -0.9}, "charges_of_unlike_sites_e": {"Se1": -0.85, "Se2": -1.14, "Se3": -0.69}, "mean_basin_volumes_Å3": {"K": 20.5, "Au": 21.9, "Zr": 13.3, "Se": 31.6}}, "ground_state": {"method": "r²SCAN+rVV10", "program": "our DFT code", "energy_above_hull_meV_per_atom": 7, "magnetic_order": "none"}, "notes_on_the_results": {"notes": ["The remaining notes are on the crystal's structure and ground state.", "At its size, the gap in r²SCAN+rVV10 is typically 20 to 40% too narrow, by our tests, and can be under half the real one."]}, "run_times": {"this_property": ["Our DFT code, r²SCAN+rVV10 single point with Bader charges (12 atoms, 140 k-points): 18 s on 16 vCPUs (Intel Xeon)."]}}